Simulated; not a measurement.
{"formula": "DyCu4Al8", "space_group": "I4/mmm", "property": "Bader charges", "method": {"name": "r²SCAN, with Bader's analysis of the density", "program": "our DFT code", "known_error": "In our tests on ten compounds of lanthanides with 4f in the core, our DFT code's charge on the lanthanide was 0.03 to 0.08 e higher than VASP's, and no other element's differed by more."}, "notes": ["Sites are numbered by element in the order of the structure's list, and are given only where an element's atoms differ by 0.05 e or more.", "A Bader charge is not an oxidation state: in a salt it's usually smaller, and in an alloy it also counts how the atoms share the space.", "Our own script averages the atoms' charges, and gives any maximum of the density on a bond between two like atoms of a non-metal or metalloid to those atoms.", "Electrons between the atoms, as in an electride, count as an atom's unless the density has a maximum there.", "The remaining notes are on the crystal's structure and ground state.", "Dy is calculated as trivalent, with its 4f electrons held in the core, so their moment and levels are left out. Its PAW file is pslibrary's, regenerated with an added f projector that was set by agreement with VASP."], "values": {"mean_charges_e": {"Dy": 1.35, "Cu": -1.5, "Al": 0.58}, "charges_of_unlike_sites_e": {"Al1": 0.49, "Al2": 0.67}, "mean_basin_volumes_Å3": {"Dy": 16.9, "Cu": 18.4, "Al": 12.9}}, "structure": {"cell": {"a": 8.735, "c": 5.089}, "sites": [["Dy", "2a", 0, 0, 0], ["Cu", "8f", 0.25, 0.25, 0.25], ["Al", "8i", 0.3482, 0, 0], ["Al", "8j", 0.281, 0.5, 0]], "relaxed_in": "r²SCAN", "starting_structure": "a calculated one from the Materials Project"}, "ground_state": {"method": "r²SCAN", "program": "our DFT code", "energy_above_hull_meV_per_atom": 0, "magnetic_order_without_4f_moments": "none"}, "run_times": {"this_property": ["Our DFT code, r²SCAN single point with Bader charges (13 atoms, 500 k-points): 48 s on 4 vCPUs (AMD EPYC)."]}}